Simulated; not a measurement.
{"series": "A molecule breaks one of a surface atom's bonds (the etchant: Cl₂; the proton's relay: none; the surface: Si(100)-(2×1), with one Cl on each dimer atom; the site: 1; the bond: to *Si (a back bond); the atom's end groups: Cl₂; the atom's bonds to the solid: 2; the earlier steps: 1 × Cl₂)", "what_changes": "the reacting element", "about": "These values are gathered from the members' own records, and the series may have further members that aren't given here. A pair of members is compared in the methods that have both. The methods disagree on it if two put it in opposite orders, each by more than any stated margin, and it's otherwise too close to tell if one is within that margin. Signs are counted likewise. A percentage is null where the mean size is within the margin. Agreement between methods doesn't show that they're right.", "quantities": [{"quantity": "the barrier from the lowest earlier minimum on the surface to the saddle, in eV", "methods_and_checks": ["Plane-wave PAW DFT on slabs in the DFT code, with no zero-point terms. A learned potential proposed the structures, r²SCAN+rVV10 converged them, and any other method is a single point on those. Where 17 saddles from the same search were set against experiments, mostly for small molecules on silicon and metals, r²SCAN+rVV10's energy from the gas was off by 0.38 eV on average (70% of their mean size), and too low in 16. Against seven measured activation energies of eliminations from silanes, halodisilanes and germanes in the gas, r²SCAN+rVV10 with zero-point terms was off by 0.18 eV on average (8%), and missed our mark on the changes between like reactions (0.28 eV off, or about 100% of their mean size). On those molecules ωB97M-V (7%) and CCSD(T) (5%) met our marks. The highest step of one atom's removal didn't predict the measured activation energies of eight whole etches of Si and SiO₂, and missed our mark. Three of those, all by halogens or their atoms, had a stage for which no path to a stable product was found, and the other five were off by 0.8 eV on average (about 80%). RPBE has no dispersion term, so can put a state that dispersion binds, as it does a large adsorbed molecule, far too high. The methods' agreement is therefore also counted without it. A value “on a cluster” is a hybrid's on the slab, corrected to the named method on a cluster that is cut from it, and so isn't independent of that hybrid's."], "members": [{"member": "Ge", "note": "Its own record lists a doubt. Its layer is crowded, and the value includes that strain or its relief.", "r²SCAN+rVV10": 0.56, "CCSD(T) on a cluster": 0.89, "HSE06-D3(BJ)": 0.7, "rev-vdW-DF2": 0.49, "RPBE": 1.2, "ωB97M-V on a cluster": 0.92}, {"member": "Si", "note": "Its own record lists a doubt. Its layer is crowded, and the value includes that strain or its relief.", "r²SCAN+rVV10": 0.63, "CCSD(T) on a cluster": 0.73, "HSE06-D3(BJ)": 0.69, "rev-vdW-DF2": 0.57, "RPBE": 1.16, "ωB97M-V": 0.72}], "agreement": {"margin": 0.03, "all methods but CCSD(T) on a cluster and RPBE and ωB97M-V on a cluster": {"on_each_member's_sign": {"agree": 2, "disagree": 0}, "on_each_pair's_order": {"agree": 0, "disagree": 0, "too_close_to_tell": 1}}, "all methods": {"on_each_member's_sign": {"agree": 2, "disagree": 0}, "on_each_pair's_order": {"agree": 0, "disagree": 1}}, "HSE06-D3(BJ) against r²SCAN+rVV10": {"on_each_member's_sign": {"agree": 2, "disagree": 0}, "on_each_pair's_order": {"agree": 0, "disagree": 0, "too_close_to_tell": 1}, "mean_difference": 0.1, "mean_absolute_difference_as_percent_of_the_mean_size": 16.8, "mean_absolute_difference_in_changes_between_members_as_percent_of_their_mean_size": 114.3}, "rev-vdW-DF2 against r²SCAN+rVV10": {"on_each_member's_sign": {"agree": 2, "disagree": 0}, "on_each_pair's_order": {"agree": 1, "disagree": 0}, "mean_difference": -0.065, "mean_absolute_difference_as_percent_of_the_mean_size": 10.9, "mean_absolute_difference_in_changes_between_members_as_percent_of_their_mean_size": 14.3}, "CCSD(T) on a cluster against r²SCAN+rVV10": {"on_each_member's_sign": {"agree": 2, "disagree": 0}, "on_each_pair's_order": {"agree": 0, "disagree": 1}, "mean_difference": 0.215, "mean_absolute_difference_as_percent_of_the_mean_size": 36.1, "mean_absolute_difference_in_changes_between_members_as_percent_of_their_mean_size": 328.6}, "RPBE against r²SCAN+rVV10": {"on_each_member's_sign": {"agree": 2, "disagree": 0}, "on_each_pair's_order": {"agree": 0, "disagree": 1}, "mean_difference": 0.585, "mean_absolute_difference_as_percent_of_the_mean_size": 98.3, "mean_absolute_difference_in_changes_between_members_as_percent_of_their_mean_size": 157.1}}}, {"quantity": "the largest rise on the whole way from the reactants to the products, any desorption included, in eV", "methods_and_checks": ["Plane-wave PAW DFT on slabs in the DFT code, with no zero-point terms. A learned potential proposed the structures, r²SCAN+rVV10 converged them, and any other method is a single point on those. Where 17 saddles from the same search were set against experiments, mostly for small molecules on silicon and metals, r²SCAN+rVV10's energy from the gas was off by 0.38 eV on average (70% of their mean size), and too low in 16. Against seven measured activation energies of eliminations from silanes, halodisilanes and germanes in the gas, r²SCAN+rVV10 with zero-point terms was off by 0.18 eV on average (8%), and missed our mark on the changes between like reactions (0.28 eV off, or about 100% of their mean size). On those molecules ωB97M-V (7%) and CCSD(T) (5%) met our marks. The highest step of one atom's removal didn't predict the measured activation energies of eight whole etches of Si and SiO₂, and missed our mark. Three of those, all by halogens or their atoms, had a stage for which no path to a stable product was found, and the other five were off by 0.8 eV on average (about 80%). RPBE has no dispersion term, so can put a state that dispersion binds, as it does a large adsorbed molecule, far too high. The methods' agreement is therefore also counted without it. A value “on a cluster” is a hybrid's on the slab, corrected to the named method on a cluster that is cut from it, and so isn't independent of that hybrid's."], "members": [{"member": "Ge", "note": "Its own record lists a doubt. Its layer is crowded, and the value includes that strain or its relief.", "r²SCAN+rVV10": 0.56, "CCSD(T) on a cluster": 0.89, "HSE06-D3(BJ)": 0.7, "rev-vdW-DF2": 0.49, "RPBE": 1.29, "ωB97M-V on a cluster": 0.92}, {"member": "Si", "note": "Its own record lists a doubt. Its layer is crowded, and the value includes that strain or its relief.", "r²SCAN+rVV10": 0.63, "CCSD(T) on a cluster": 0.73, "HSE06-D3(BJ)": 0.69, "rev-vdW-DF2": 0.57, "RPBE": 1.3, "ωB97M-V": 0.72}], "agreement": {"margin": 0.03, "all methods but CCSD(T) on a cluster and RPBE and ωB97M-V on a cluster": {"on_each_member's_sign": {"agree": 2, "disagree": 0}, "on_each_pair's_order": {"agree": 0, "disagree": 0, "too_close_to_tell": 1}}, "all methods": {"on_each_member's_sign": {"agree": 2, "disagree": 0}, "on_each_pair's_order": {"agree": 0, "disagree": 1}}, "HSE06-D3(BJ) against r²SCAN+rVV10": {"on_each_member's_sign": {"agree": 2, "disagree": 0}, "on_each_pair's_order": {"agree": 0, "disagree": 0, "too_close_to_tell": 1}, "mean_difference": 0.1, "mean_absolute_difference_as_percent_of_the_mean_size": 16.8, "mean_absolute_difference_in_changes_between_members_as_percent_of_their_mean_size": 114.3}, "rev-vdW-DF2 against r²SCAN+rVV10": {"on_each_member's_sign": {"agree": 2, "disagree": 0}, "on_each_pair's_order": {"agree": 1, "disagree": 0}, "mean_difference": -0.065, "mean_absolute_difference_as_percent_of_the_mean_size": 10.9, "mean_absolute_difference_in_changes_between_members_as_percent_of_their_mean_size": 14.3}, "CCSD(T) on a cluster against r²SCAN+rVV10": {"on_each_member's_sign": {"agree": 2, "disagree": 0}, "on_each_pair's_order": {"agree": 0, "disagree": 1}, "mean_difference": 0.215, "mean_absolute_difference_as_percent_of_the_mean_size": 36.1, "mean_absolute_difference_in_changes_between_members_as_percent_of_their_mean_size": 328.6}, "RPBE against r²SCAN+rVV10": {"on_each_member's_sign": {"agree": 2, "disagree": 0}, "on_each_pair's_order": {"agree": 0, "disagree": 0, "too_close_to_tell": 1}, "mean_difference": 0.7, "mean_absolute_difference_as_percent_of_the_mean_size": 117.6, "mean_absolute_difference_in_changes_between_members_as_percent_of_their_mean_size": 85.7}}}, {"quantity": "the saddle's energy from the gas, in eV", "methods_and_checks": ["Plane-wave PAW DFT on slabs in the DFT code, with no zero-point terms. A learned potential proposed the structures, r²SCAN+rVV10 converged them, and any other method is a single point on those. Where 17 saddles from the same search were set against experiments, mostly for small molecules on silicon and metals, r²SCAN+rVV10's energy from the gas was off by 0.38 eV on average (70% of their mean size), and too low in 16. Against seven measured activation energies of eliminations from silanes, halodisilanes and germanes in the gas, r²SCAN+rVV10 with zero-point terms was off by 0.18 eV on average (8%), and missed our mark on the changes between like reactions (0.28 eV off, or about 100% of their mean size). On those molecules ωB97M-V (7%) and CCSD(T) (5%) met our marks. The highest step of one atom's removal didn't predict the measured activation energies of eight whole etches of Si and SiO₂, and missed our mark. Three of those, all by halogens or their atoms, had a stage for which no path to a stable product was found, and the other five were off by 0.8 eV on average (about 80%). RPBE has no dispersion term, so can put a state that dispersion binds, as it does a large adsorbed molecule, far too high. The methods' agreement is therefore also counted without it. A value “on a cluster” is a hybrid's on the slab, corrected to the named method on a cluster that is cut from it, and so isn't independent of that hybrid's."], "members": [{"member": "Ge", "note": "Its own record lists a doubt. Its layer is crowded, and the value includes that strain or its relief.", "r²SCAN+rVV10": 0.37, "CCSD(T) on a cluster": 0.72, "HSE06-D3(BJ)": 0.51, "rev-vdW-DF2": 0.32, "RPBE": 1.29, "ωB97M-V on a cluster": 0.75}, {"member": "Si", "note": "Its own record lists a doubt. Its layer is crowded, and the value includes that strain or its relief.", "r²SCAN+rVV10": 0.41, "CCSD(T) on a cluster": 0.52, "HSE06-D3(BJ)": 0.47, "rev-vdW-DF2": 0.38, "RPBE": 1.3, "ωB97M-V": 0.51}], "agreement": {"margin": 0.03, "all methods but CCSD(T) on a cluster and RPBE and ωB97M-V on a cluster": {"on_each_member's_sign": {"agree": 2, "disagree": 0}, "on_each_pair's_order": {"agree": 0, "disagree": 1}}, "all methods": {"on_each_member's_sign": {"agree": 2, "disagree": 0}, "on_each_pair's_order": {"agree": 0, "disagree": 1}}, "HSE06-D3(BJ) against r²SCAN+rVV10": {"on_each_member's_sign": {"agree": 2, "disagree": 0}, "on_each_pair's_order": {"agree": 0, "disagree": 1}, "mean_difference": 0.1, "mean_absolute_difference_as_percent_of_the_mean_size": 25.6, "mean_absolute_difference_in_changes_between_members_as_percent_of_their_mean_size": 200.0}, "rev-vdW-DF2 against r²SCAN+rVV10": {"on_each_member's_sign": {"agree": 2, "disagree": 0}, "on_each_pair's_order": {"agree": 1, "disagree": 0}, "mean_difference": -0.04, "mean_absolute_difference_as_percent_of_the_mean_size": 10.3, "mean_absolute_difference_in_changes_between_members_as_percent_of_their_mean_size": 50.0}, "CCSD(T) on a cluster against r²SCAN+rVV10": {"on_each_member's_sign": {"agree": 2, "disagree": 0}, "on_each_pair's_order": {"agree": 0, "disagree": 1}, "mean_difference": 0.23, "mean_absolute_difference_as_percent_of_the_mean_size": 59.0, "mean_absolute_difference_in_changes_between_members_as_percent_of_their_mean_size": 600.0}, "RPBE against r²SCAN+rVV10": {"on_each_member's_sign": {"agree": 2, "disagree": 0}, "on_each_pair's_order": {"agree": 0, "disagree": 0, "too_close_to_tell": 1}, "mean_difference": 0.905, "mean_absolute_difference_as_percent_of_the_mean_size": 232.1, "mean_absolute_difference_in_changes_between_members_as_percent_of_their_mean_size": 75.0}}}, {"quantity": "the adsorption energy, in eV", "methods_and_checks": ["Plane-wave PAW DFT on slabs in the DFT code, with no zero-point terms. A learned potential proposed the structures, r²SCAN+rVV10 converged them, and any other method is a single point on those. Where 17 saddles from the same search were set against experiments, mostly for small molecules on silicon and metals, r²SCAN+rVV10's energy from the gas was off by 0.38 eV on average (70% of their mean size), and too low in 16. Against seven measured activation energies of eliminations from silanes, halodisilanes and germanes in the gas, r²SCAN+rVV10 with zero-point terms was off by 0.18 eV on average (8%), and missed our mark on the changes between like reactions (0.28 eV off, or about 100% of their mean size). On those molecules ωB97M-V (7%) and CCSD(T) (5%) met our marks. The highest step of one atom's removal didn't predict the measured activation energies of eight whole etches of Si and SiO₂, and missed our mark. Three of those, all by halogens or their atoms, had a stage for which no path to a stable product was found, and the other five were off by 0.8 eV on average (about 80%). RPBE has no dispersion term, so can put a state that dispersion binds, as it does a large adsorbed molecule, far too high. The methods' agreement is therefore also counted without it. A value “on a cluster” is a hybrid's on the slab, corrected to the named method on a cluster that is cut from it, and so isn't independent of that hybrid's."], "members": [{"member": "Ge", "note": "Its own record lists a doubt. Its layer is crowded, and the value includes that strain or its relief.", "r²SCAN+rVV10": -0.19, "CCSD(T) on a cluster": -0.17, "HSE06-D3(BJ)": -0.19, "rev-vdW-DF2": -0.17, "RPBE": 0.09, "ωB97M-V on a cluster": -0.17}, {"member": "Si", "note": "Its own record lists a doubt. Its layer is crowded, and the value includes that strain or its relief.", "r²SCAN+rVV10": -0.22, "CCSD(T) on a cluster": -0.21, "HSE06-D3(BJ)": -0.21, "rev-vdW-DF2": -0.2, "RPBE": 0.14, "ωB97M-V": -0.21}], "agreement": {"margin": 0.03, "all methods but CCSD(T) on a cluster and RPBE and ωB97M-V on a cluster": {"on_each_member's_sign": {"agree": 2, "disagree": 0}, "on_each_pair's_order": {"agree": 0, "disagree": 0, "too_close_to_tell": 1}}, "all methods": {"on_each_member's_sign": {"agree": 0, "disagree": 2}, "on_each_pair's_order": {"agree": 0, "disagree": 1}}, "HSE06-D3(BJ) against r²SCAN+rVV10": {"on_each_member's_sign": {"agree": 2, "disagree": 0}, "on_each_pair's_order": {"agree": 0, "disagree": 0, "too_close_to_tell": 1}, "mean_difference": 0.005, "mean_absolute_difference_as_percent_of_the_mean_size": 2.4, "mean_absolute_difference_in_changes_between_members_as_percent_of_their_mean_size": null}, "rev-vdW-DF2 against r²SCAN+rVV10": {"on_each_member's_sign": {"agree": 2, "disagree": 0}, "on_each_pair's_order": {"agree": 0, "disagree": 0, "too_close_to_tell": 1}, "mean_difference": 0.02, "mean_absolute_difference_as_percent_of_the_mean_size": 9.8, "mean_absolute_difference_in_changes_between_members_as_percent_of_their_mean_size": null}, "CCSD(T) on a cluster against r²SCAN+rVV10": {"on_each_member's_sign": {"agree": 2, "disagree": 0}, "on_each_pair's_order": {"agree": 0, "disagree": 0, "too_close_to_tell": 1}, "mean_difference": 0.015, "mean_absolute_difference_as_percent_of_the_mean_size": 7.3, "mean_absolute_difference_in_changes_between_members_as_percent_of_their_mean_size": null}, "RPBE against r²SCAN+rVV10": {"on_each_member's_sign": {"agree": 0, "disagree": 2}, "on_each_pair's_order": {"agree": 0, "disagree": 0, "too_close_to_tell": 1}, "mean_difference": 0.32, "mean_absolute_difference_as_percent_of_the_mean_size": 156.1, "mean_absolute_difference_in_changes_between_members_as_percent_of_their_mean_size": null}}}, {"quantity": "the reaction energy, in eV", "methods_and_checks": ["Plane-wave PAW DFT on slabs in the DFT code, with no zero-point terms. A learned potential proposed the structures, r²SCAN+rVV10 converged them, and any other method is a single point on those. Where 17 saddles from the same search were set against experiments, mostly for small molecules on silicon and metals, r²SCAN+rVV10's energy from the gas was off by 0.38 eV on average (70% of their mean size), and too low in 16. Against seven measured activation energies of eliminations from silanes, halodisilanes and germanes in the gas, r²SCAN+rVV10 with zero-point terms was off by 0.18 eV on average (8%), and missed our mark on the changes between like reactions (0.28 eV off, or about 100% of their mean size). On those molecules ωB97M-V (7%) and CCSD(T) (5%) met our marks. The highest step of one atom's removal didn't predict the measured activation energies of eight whole etches of Si and SiO₂, and missed our mark. Three of those, all by halogens or their atoms, had a stage for which no path to a stable product was found, and the other five were off by 0.8 eV on average (about 80%). RPBE has no dispersion term, so can put a state that dispersion binds, as it does a large adsorbed molecule, far too high. The methods' agreement is therefore also counted without it. A value “on a cluster” is a hybrid's on the slab, corrected to the named method on a cluster that is cut from it, and so isn't independent of that hybrid's."], "members": [{"member": "Ge", "note": "Its own record lists a doubt. Its layer is crowded, and the value includes that strain or its relief.", "r²SCAN+rVV10": -2.39, "CCSD(T) on a cluster": -2.24, "HSE06-D3(BJ)": -2.25, "rev-vdW-DF2": -2.12, "RPBE": -1.13, "ωB97M-V on a cluster": -2.37}, {"member": "Si", "note": "Its own record lists a doubt. Its layer is crowded, and the value includes that strain or its relief.", "r²SCAN+rVV10": -2.76, "CCSD(T) on a cluster": -2.76, "HSE06-D3(BJ)": -2.64, "rev-vdW-DF2": -2.48, "RPBE": -1.48, "ωB97M-V": -2.9}], "agreement": {"margin": 0.03, "all methods but CCSD(T) on a cluster and RPBE and ωB97M-V on a cluster": {"on_each_member's_sign": {"agree": 2, "disagree": 0}, "on_each_pair's_order": {"agree": 1, "disagree": 0}}, "all methods": {"on_each_member's_sign": {"agree": 2, "disagree": 0}, "on_each_pair's_order": {"agree": 1, "disagree": 0}}, "HSE06-D3(BJ) against r²SCAN+rVV10": {"on_each_member's_sign": {"agree": 2, "disagree": 0}, "on_each_pair's_order": {"agree": 1, "disagree": 0}, "mean_difference": 0.13, "mean_absolute_difference_as_percent_of_the_mean_size": 5.0, "mean_absolute_difference_in_changes_between_members_as_percent_of_their_mean_size": 5.4}, "rev-vdW-DF2 against r²SCAN+rVV10": {"on_each_member's_sign": {"agree": 2, "disagree": 0}, "on_each_pair's_order": {"agree": 1, "disagree": 0}, "mean_difference": 0.275, "mean_absolute_difference_as_percent_of_the_mean_size": 10.7, "mean_absolute_difference_in_changes_between_members_as_percent_of_their_mean_size": 2.7}, "CCSD(T) on a cluster against r²SCAN+rVV10": {"on_each_member's_sign": {"agree": 2, "disagree": 0}, "on_each_pair's_order": {"agree": 1, "disagree": 0}, "mean_difference": 0.075, "mean_absolute_difference_as_percent_of_the_mean_size": 2.9, "mean_absolute_difference_in_changes_between_members_as_percent_of_their_mean_size": 40.5}, "RPBE against r²SCAN+rVV10": {"on_each_member's_sign": {"agree": 2, "disagree": 0}, "on_each_pair's_order": {"agree": 1, "disagree": 0}, "mean_difference": 1.27, "mean_absolute_difference_as_percent_of_the_mean_size": 49.3, "mean_absolute_difference_in_changes_between_members_as_percent_of_their_mean_size": 5.4}}}]}